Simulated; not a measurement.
{"formula": "Ba3Mg4In4", "space_group": "Immm", "property": "electric field gradients and quadrupole couplings", "method": {"name": "r²SCAN", "program": "dft", "known_error": "In our tests on 74 crystals, none a known magnet or with a U, 83 quadrupole couplings lay typically 10% from the measured ones, but small ones can be far off, and in four salts with nearly degenerate d orbitals Fe's Mössbauer splittings were mostly 1.6 to 3 times too large."}, "notes": ["The gradients are for atoms at rest. Vzz is the tensor's principal value of largest size. A coupling is the size of eQVzz/h, for the isotope's tabulated quadrupole moment Q (Stone, IAEA, INDC(NDS)-0833, 2021). A site's number counts its element's sites in the structure's order.", "Spin–orbit coupling is left out, which can move the gradients at and beside In. In our tests it moved some heavy elements' by next to nothing, and Bi's in Bi₂Se₃ by over half.", "The gradients are those of the magnetic state, whose order, uneven filling of the orbitals or slight distortion can give a site a gradient or an asymmetry that the structure's symmetry forbids. Where it makes a site's atoms differ, the largest is given. An NQR line leaves out the hyperfine field of that order, which would split it."], "caution": "Some of these results are doubtful; see the notes after them.", "values": {"sites": {"Ba1": {"Vzz_1e21_V_per_m2": -2.5, "asymmetry": 0.4, "isotope": "137Ba", "quadrupole_coupling_size_MHz": 14.2, "highest_NQR_line_MHz": 7.31}, "Ba2": {"Vzz_1e21_V_per_m2": 8.32, "asymmetry": 0.44, "isotope": "137Ba", "quadrupole_coupling_size_MHz": 47.5, "highest_NQR_line_MHz": 24.5}, "Mg": {"Vzz_1e21_V_per_m2": -0.48, "asymmetry": 0.32, "isotope": "25Mg", "quadrupole_coupling_size_MHz": 2.33, "highest_NQR_line_MHz": 0.685}, "In1": {"Vzz_1e21_V_per_m2": 9.67, "asymmetry": 0.02, "Vzz_axis": "along a", "isotope": "115In", "quadrupole_coupling_size_MHz": 181, "highest_NQR_line_MHz": 30.1}, "In2": {"Vzz_1e21_V_per_m2": -5.23, "asymmetry": 0.58, "Vzz_axis": "along a", "isotope": "115In", "quadrupole_coupling_size_MHz": 97.7, "highest_NQR_line_MHz": 15.8}}}, "structure": {"cell": {"a": 5.074, "b": 8.151, "c": 16.967}, "sites": [["Ba", "2a", 0, 0, 0], ["Ba", "4j", 0.5, 0, 0.3705], ["Mg", "8l", 0, 0.3108, 0.3288], ["In", "4h", 0, 0.1813, 0.5], ["In", "4i", 0, 0, 0.2171]], "relaxed_in": "r²SCAN", "starting_structure": "a calculated one from the Alexandria database"}, "ground_state": {"method": "r²SCAN", "program": "dft", "energy_above_hull_meV_per_atom": 36, "magnetic_order": "antiferromagnetic"}, "notes_on_the_results": {"notes": ["At In2, a coarser mesh of k-points changes the gradient by 7%.", "By Löwdin's projections, In1's p orbital along the axis of Vzz holds 0.71 electrons, and the two across it 0.91 each on average; In2's p orbital along the axis of Vzz holds 1.16 electrons, and the two across it 1.03 each on average. These counts move charge from anions to cations, so they compare only between sites with like neighbours, and to about 0.03 electron. In our tests an imbalance of under 0.2 electron followed the gradient poorly.", "At Ba1, Ba2 and Mg, a coarser mesh of k-points may change the gradient by up to a quarter, or by 0.04 × 10²¹ V/m² where it is small.", "The remaining notes are on the crystal's structure and ground state.", "Only some starts reach its moments, and DFT often gives such a metal moments that the real one lacks, so this one's may not be real."]}, "run_times": {"this_property": ["r²SCAN single point with electric field gradients, 2 runs (22 atoms, spin-polarised): 75 s (5×5×5 k-mesh) and 3.1 min (7×7×7 k-mesh) on 16 vCPUs (AMD EPYC).", "r²SCAN single point (22 atoms, 5×5×5 k-mesh, spin-polarised): 96 s on 16 vCPUs (AMD EPYC).", "Together these used 95 vCPU-minutes."]}}